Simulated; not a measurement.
{"formula": "NbV5Ru4", "space_group": "P4/mmm", "property": "magnetic ground state among collinear orders", "method": {"name": "r²SCAN", "program": "dft", "known_error": "On metals of V to Ni other than oxides and halides in our tests, it told rightly whether a magnet has a net moment or is an antiferromagnet in 82 of 96, made strong magnets' net moments 14% too large on average, and gave moments to 13 of 22 that have no magnetic order. Its competing phases and elements may have used any of our builds. Put on one zero, their energies agreed within 0.13 meV per atom in nine of ten, but about one magnetic run in fifty ended in another state."}, "notes": ["The moments are spins alone, and a site's is that within a sphere whose radius is about 0.4 of its atom's shortest bond.", "A label such as V1 counts that element's sites, in the structure's order.", "Plain r²SCAN's moments in the antiferromagnetic metals that we tested were about right where the measured ones are large, but 1 to 2 μB too high where those are about 2 μB or less. Plain r²SCAN also gives moments, small or large, to many metals that have no magnetic order."], "caution": "Some of these results are doubtful; see the notes after them.", "structure": {"cell": {"a": 3.016, "c": 15.226}, "sites": [["Nb", "1a", 0, 0, 0], ["V", "1d", 0.5, 0.5, 0.5], ["V", "2h", 0.5, 0.5, 0.1065], ["V", "2h", 0.5, 0.5, 0.3038], ["Ru", "2g", 0, 0, 0.2058], ["Ru", "2g", 0, 0, 0.4032]], "relaxed_in": "r²SCAN", "starting_structure": "a calculated one from the Alexandria database"}, "values": {"magnetic_order": "antiferromagnetic", "kind_of_order_is_decided_in_this_method": true, "net_moment_μB_per_formula_unit": 0.0, "site_moments_μB": {"V1": [0.82, -0.82], "V2": [0.42, -0.42], "V3": [0.89, -0.89], "Ru1": [0.23, -0.23], "Ru2": [0.17, -0.17]}, "list_of_orders": [{"order": "the ground state's order (spins opposed in none of the V1–V3 pairs at 2.98 Å, none of the V1–V1 pairs at 3.01 Å, all of the V2–V2 pairs at 3.26 Å and none of the V1–V1 pairs at 4.26 Å)", "energy_meV_per_magnetic_atom": -9.1}, {"order": "parallel spins", "energy_meV_per_magnetic_atom": 0}, {"order": "spins opposed in none of the V1–V3 pairs at 2.98 Å, half of the V1–V1 pairs at 3.01 Å and all at 4.26 Å (0.7 μB on only 3/5 of the V)", "energy_meV_per_magnetic_atom": 33}, {"order": "spins opposed in all of the V1–V3 pairs at 2.98 Å, half of the V1–V1 pairs at 3.01 Å and all at 4.26 Å (0.6 μB on only 3/5 of the V)", "energy_meV_per_magnetic_atom": 39}]}, "ground_state": {"method": "r²SCAN", "program": "dft", "energy_above_hull_meV_per_atom": 86}, "notes_on_the_results": {"notes": ["By their coarse meshes of k-points, the list's energies can be several meV off.", "Spins are parallel out to 9.05 Å, and opposed in all of the V3–V3 pairs at 9.25 Å and in none of the V1–V3 pairs at 9.53 Å. That leaves out the V atoms with smaller moments. The spins form (001) layers 3.0 to 9.3 Å apart, three up and three down.", "This is the lowest state found from 28 collinear starts. The list's distances and energies, per magnetic atom, are from rougher runs with fewer k-points, on the structure relaxed from parallel spins. With the two compared states relaxed and with the full k-points, this state lies 8.3 meV per magnetic atom below parallel spins. The list leaves out further states, from +37 up. The atoms that count as magnetic here are 3/5 of the V."]}}